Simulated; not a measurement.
{"formula": "SbI3", "space_group": "R-3", "property": "relaxed structure and ground state", "method": {"name": "optB86b-vdW", "program": "VASP 6.6.1", "in_general": "The crystal is relaxed with density functional theory in VASP, a plane-wave PAW code, using optB86b-vdW, a nonlocal van der Waals functional, with spin. DFT starts from a learned potential's guess (PET-MAD or PET-OMat) where that lies near the starting structure, and from the starting structure too where the guess goes far. A few collinear magnetic orders are tried wherever a moment survives, and the relaxation keeps the starting symmetry unless such an order lowers it. All this is at 0 K, for perfectly ordered crystals, without zero-point energy, spin–orbit coupling or a Hubbard U. VASP gives the energies, forces and stresses, and our own optimiser moves the atoms and the cell, with the stress corrected for the finite cutoff.", "caveats": ["Spin–orbit coupling, which is left out, may narrow this gap. In our tests on 207 iodides, pooled over methods from PBE and r²SCAN to hybrids and G₀W₀, it took 0.2 eV off the gap in the median, and up to 0.5."]}, "values": {"volume_Å3_per_atom": 40.94, "density_g_per_cm3": 5.1, "formation_energy_eV_per_atom": -0.33, "band_gap_eV": 1.97, "least_direct_gap_eV": 1.99, "magnetic_order": "none"}, "structure": {"cell": {"a": 7.421, "c": 20.601}, "sites": [["Sb", "6c", 0, 0, 0.1674], ["I", "18f", 0.0026, 0.3358, 0.9199]], "relaxed_in": "optB86b-vdW", "starting_structure": "a measured one from the Crystallography Open Database", "before_relaxation": {"space_group": "R-3", "cell": {"a": 7.48, "c": 20.9}, "sites": [["Sb", "6c", 0, 0, 0.182], ["I", "18f", 0.002, 0.3415, 0.9195]]}}, "measured": ["Measured at an unlisted temperature: a = 7.480 Å and c = 20.900 Å (Zeitschrift für Kristallographie 123, 67, 1966; COD 8104286). The relaxed volume is 3.0% smaller. In the measured cell, the relaxed fractional coordinates put every atom within 0.31 Å of its measured place."], "notes_on_the_results": {"notes": ["Relaxed SbI₃: space group R-3, 8 atoms in the primitive cell, 40.94 Å³ per atom, 5.10 g/cm³", "Neighbours: Sb has 6 I (3 at 3.03 and 3 at 3.07 Å) [SbI₆ octahedron]. I has 2 Sb at 3.03 and 3.07 Å (89° apart).", "The strongest bonds, judged by their lengths, form layers, and the shortest contact between those is I–I at 4.11 Å.", "DFT ends in this structure both from the starting structure and from a learned potential's guess.", "Formation energy: −0.330 eV per atom, from rhombohedral Sb (space group R-3m) and solid I₂ (space group Cmce).", "Magnetism: no moments survive from a start with parallel spins.", "Band gap (optB86b-vdW): 1.97 eV, indirect, from a point near k = (0.09, 0.09, 0.94) to a point near k = (0, 0, 1). At their nearest, the two edges' k-points lie 0.15 Å⁻¹ apart. The least direct gap is 1.99 eV, at a point near k = (0, 0, 1). Spin–orbit coupling, which is left out, may narrow this gap. In our tests on 207 iodides, pooled over methods from PBE and r²SCAN to hybrids and G₀W₀, it took 0.2 eV off the gap in the median, and up to 0.5. Here k is in the reciprocal axes of the conventional cell."]}, "run_times": {"this_calculation": ["VASP, optB86b-vdW single point, 2 runs (8 atoms, 16 k-points, spin-polarised, light settings): 16 to 29 s each on 16 vCPUs.", "The learned potential PET-OMat, finite-difference Hessian to precondition DFT's relaxation, 3 runs (8 atoms): 13 s each on 4 vCPUs (AMD EPYC), summing to 39 s.", "VASP, optB86b-vdW relaxation, 3 runs (8 atoms): from 2.6 min (16 k-points, 8 steps) to 3.2 min (16 k-points, 5 steps) on 16 vCPUs, summing to 8.5 min.", "VASP, optB86b-vdW single point with band energies (8 atoms, 3×3×3 k-mesh, bands at 127 k-points): 3.0 min on 16 vCPUs (Intel Xeon).", "Together these used 3.3 vCPU-hours."]}}